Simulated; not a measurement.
{"formula": "Sr6MgW4O18", "space_group": "P1", "property": "spin–orbit splittings at the band edges", "method": {"name": "r²SCAN with spin–orbit coupling", "program": "dft", "known_error": "In our tests on 11 semiconductors with no atom heavier than tellurium, r²SCAN's split-off energies were typically 5% under the measured ones (in Carrier and Wei, arXiv:cond-mat/0403409), while its gaps are usually too narrow, and its spin splittings have had only one test against measurement (Sakano et al., arXiv:1205.3005)."}, "notes": ["The bands, and so the gap, were made self-consistent with spin–orbit coupling, with no atom moved.", "Coordinates of k are in the reciprocal axes of the conventional cell.", "The remaining notes are on the crystal's structure and ground state.", "A U works against bonds between atoms of Mo or W, and favours moments in their place. There are such bonds in this crystal, whose energy above the hull may therefore be much too high, unless the competing phases have them too.", "In our tests on oxides, the gap in r²SCAN with a U missed measured ones by 0.5 eV on average, and was about as often too wide as too narrow.", "With spin–orbit coupling a gap in r²SCAN+U is usually too narrow, so it needn't be nearer the real one than the gap without."], "caution": "Some of these results are doubtful; see the notes after them.", "structure": {"cell": {"a": 6.977, "b": 6.936, "c": 8.884, "alpha": 78.72, "beta": 80.02, "gamma": 86.72}, "sites": [["Sr", "1a", 0, 0, 0], ["Sr", "1a", 0.0637, 0.8997, 0.4338], ["Sr", "1a", 0.2715, 0.4899, 0.2417], ["Sr", "1a", 0.4422, 0.1686, 0.6821], ["Sr", "1a", 0.5749, 0.6673, 0.5469], ["Sr", "1a", 0.6758, 0.4129, 0.9401], ["Mg", "1a", 0.7871, 0.553, 0.2281], ["W", "1a", 0.1397, 0.6142, 0.8136], ["W", "1a", 0.5127, 0.9273, 0.1339], ["W", "1a", 0.6306, 0.1252, 0.3152], ["W", "1a", 0.9932, 0.4019, 0.5971], ["O", "1a", 0.0196, 0.6027, 0.0147], ["O", "1a", 0.0611, 0.3166, 0.808], ["O", "1a", 0.1238, 0.2088, 0.5154], ["O", "1a", 0.2197, 0.5712, 0.5735], ["O", "1a", 0.2153, 0.8664, 0.7653], ["O", "1a", 0.2429, 0.8728, 0.1545], ["O", "1a", 0.3804, 0.4973, 0.823], ["O", "1a", 0.6301, 1.0399, 0.9394], ["O", "1a", 0.438, 0.2163, 0.1594], ["O", "1a", 0.4232, 0.922, 0.3783], ["O", "1a", 0.5486, 0.3649, 0.3948], ["O", "1a", 0.5684, 0.6496, 0.1118], ["O", "1a", 0.7607, 0.8628, 0.2313], ["O", "1a", 0.7035, 0.0063, 0.5095], ["O", "1a", 0.7418, 0.3422, 0.6678], ["O", "1a", 0.8421, 0.2534, 0.1813], ["O", "1a", 0.9363, 0.557, 0.4088], ["O", "1a", 0.9056, 0.6513, 0.7209]], "relaxed_in": "r²SCAN+U (U = 3 eV on W)", "starting_structure": "a calculated one from the Materials Project"}, "values": {"r²SCAN_gap_without_the_coupling_eV": 1.13, "r²SCAN_gap_with_the_coupling_eV": 1.06, "valence_top_at": "near k = (0.25, 0.08, 0.42)", "conduction_bottom_at": "near k = (−0.08, 0.46, 0.12)", "valence_spin_splitting_meV": 13, "conduction_split_off_energy_eV": 0.2, "conduction_spin_splitting_meV": 19, "conduction_spin_splitting_coefficient_α_eV_Å": 0.1}, "ground_state": {"method": "r²SCAN+U", "program": "dft", "energy_above_hull_meV_per_atom": 126, "magnetic_order": "none"}, "notes_on_the_results": {"notes": ["r²SCAN's gap with the coupling, 1.06 eV, is well under HSE06's with spin–orbit coupling, 1.93, which can make the spin splittings many times too large.", "Without the coupling, the conduction edge at the zone-boundary point k = (0, 0.5, 0) has three levels within 222 meV. With it, the second pair of levels there lies 150 meV higher than the first, and the third 331 meV higher. That fits one threefold level which the crystal field has split, with a split-off energy of 203 meV, though the levels' orbitals weren't examined.", "Without the coupling, the valence edge isn't a threefold level that lies clear of the other bands, so it gets no split-off energy.", "Spins at the valence edge: the band's two branches lie 13 meV apart, with their spins roughly along [3 −3 1]. The edge is a valley away from the k-points at which time reversal makes them meet, so it has no linear coefficient. Of such points the band comes nearest to the edge at the zone-boundary point k = (0.5, 0, 0.5), 8.1 meV lower, near which its branches part by 2αk, with α of 0.05 eV Å roughly along [1 3 0], under 0.05 roughly along [3 −1 0], and next to nothing at right angles to both.", "Spins at the conduction edge: the band's two branches lie 19 meV apart. The edge lies 0.138 Å⁻¹ from the zone-boundary point k = (0, 0.5, 0), where time reversal makes them meet, and 5.6 meV lower than the band there. Near that point they part by 2αk, with a linear coefficient α of 0.10 eV Å roughly along [2 −2 −3] and under 0.05 across it. The spins mix Rashba's pattern with Dresselhaus's. Their component along any one axis makes up at most 83% of their squared length, with each direction of k weighted by its splitting squared. But the spin–orbit field that splits the branches keeps less to one axis than the spins do, since they follow it more fully along some axes than along others. The field's share, which is the largest α² over the sum of α² along α's three principal axes, is 76%, and counts as the overall share. Rashba's pattern makes up 36% of the spins' squared length, with the same weights.", "The remaining notes are on the crystal's structure and ground state.", "The crystal's relaxation moved far from the starting structure.", "Started from a learned potential's guess instead, DFT relaxes the crystal into another form, with space group P1 and 14.52 Å³ per atom, which is 7 meV per atom lower.", "Another structure of this formula, one from the Materials Project in space group P1 too but with its atoms arranged differently, lies 15 meV per atom below the crystal.", "The lowest calculated mixture of competing phases rests on the fitted energy of W, with which that metal's compounds are usually off by 0.1 eV for each of its atoms, and seldom by over 0.3. Alloys and other metal-rich compounds of W are left out in r²SCAN+U, and one of them might lower the mixture."]}, "run_times": {"this_property": ["r²SCAN single point, 2 runs (29 atoms): 10 s (30 k-points) and 96 s (120 k-points) on 16 vCPUs.", "r²SCAN single point with band energies, 2 runs (29 atoms, 30 k-points): 35 s (bands at 38 k-points) and 41 s (bands at 106 k-points) on 16 vCPUs.", "r²SCAN+SOC single point with band energies (29 atoms, 30 k-points, with a search for the band edges over many further k-points): 1.8 min on 16 vCPUs (AMD EPYC).", "Together these used 77 vCPU-minutes."]}}